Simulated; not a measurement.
{"material": "amorphous SiO₂/largely crystalline HfO₂ with an oxide layer of 75% Cs and 25% Pb", "family": "dipole layers between amorphous silica and largely crystalline hafnia", "design": {"dopant": "Cs", "codopant": "Pb", "share": 25}, "added_cations_1e14_per_cm2": {"Cs": 5.44, "Pb": 1.81}, "method": "Learned potentials made this structure. NEP89 quenched the two films, and PET-MAD relaxed them, and then, with every mass set to 25 u, melted the middle of the stack at 5000 K, held it at 3200 K for 4.5 ps, cooled it to 1400 K in 9 ps and then to 100 K, and relaxed it. r²SCAN at 500 eV (PAW, Γ point, dipole correction) then relaxed it for up to 12 steps, towards 0.12 eV/Å. Atoms tagged 0 stayed where the potentials put them, and those tagged 2 moved as one body. The undoped stacks' and crystalline oxides' values were calculated beforehand in the DFT code, with the same PAW files. A threshold shift is the vacuum step of a blank, which is the same stack with a layer of HfO₂, less this stack's.", "check_against_measurements": "This method missed its check: for six elements, differences between mean shifts were 0.32 V off, where 0.25 was allowed and predicting no change gives 0.44. That supports a large change's direction, and not its size. The other quantities are unchecked. No measured shift was compared for Cs. No measured shift was compared for Pb.", "limits": "There is no silicon channel, gate metal or fixed charge, and the layer was put at the interface by hand. The potentials have no explicit long-range electrostatics. PET-MAD's energies favour large dipoles more than r²SCAN's do, so it probably exaggerates differences between layers. The slab's free faces can set its gap. The melt's height is fixed by an assumed volume for each oxide, which the added thickness mostly repeats.", "note": "This is one small glass. Its step scatters from glass to glass by 0.6 to 1.2 V, depending on the layer, so only the mean of many is a prediction. A state's shares are as the DFT code divides it among the atoms, and another division would give other shares.", "zero_of_the_shifts": "The blank only adds HfO₂ to HfO₂, which should shift nothing, yet its vacuum step lies 0.26 ± 0.05 V from that of the stack with no layer, for an unknown cause. So the zero of these shifts is unsure by about that much, and those from the blank were mostly more negative than the measured ones.", "threshold_shift_of_all_cells_V": {"mean": -2.036, "standard_error": 0.105, "cells": 127, "mean_from_the_stack_with_no_layer": -1.767}, "r2SCAN": {"vacuum_step_hafnia_less_silica_eV": 0.607, "slab_gap_eV": 3.065, "highest_filled_state_shares": {"O": 0.94, "Si": 0.02, "Hf": 0.0, "Pb": 0.0, "Cs": 0.04}, "lowest_empty_state_shares": {"O": 0.33, "Si": 0.02, "Hf": 0.04, "Pb": 0.39, "Cs": 0.23}, "threshold_shift_V": -2.461, "largest_force_left_eV_per_angstrom": 0.228, "dopants": {"Cs": {"effective_coordination_number": 4.29, "oxygen_bond_angstrom": 2.998, "share_of_its_oxygens_on_Si": 0.59, "share_of_its_oxygens_on_Hf": 0.45}, "Pb": {"effective_coordination_number": 2.88, "oxygen_bond_angstrom": 2.209, "share_of_its_oxygens_on_Si": 0.0, "share_of_its_oxygens_on_Hf": 1.0}}, "Si_O_Si_bridges": 46, "oxygens_on_one_Si": 4, "O_O_bonds": 0}, "structure_from_the_learned_potentials": {"cell_angstrom": [10.5, 10.5, 30.0], "elements": "O O O O O O O O O O Si O O Si O Si O Si Si Si O O Si O Si Si O O O O O O O O O Si Si Si Si O O O O Si Si Si Si O O O O O O Si O Si Si Si O Si Si O O O Si O O O O O O O Hf O O Hf O O O Hf Hf O Hf O Hf Hf Hf Hf O Hf O O Hf O O O Hf Hf Hf O O O O O O O O O O O O Hf Hf O Hf Hf O O O Hf O O Hf O O O O O Hf O O O O O O Hf O O Hf O O O O Hf Pb Cs Cs O O Cs Cs Cs O O Cs Pb O", "tags": "0000001010011001100101110011100000010111111100110101001010111010101111111112112222111122112121221122222111122212112212111111212121221221221122221111111111111", "positions_angstrom": [[5.554, 1.892, 6.077], [6.562, 4.452, 5.569], [10.26, 9.547, 7.515], [0.335, 1.472, 8.633], [4.855, 10.169, 7.442], [3.696, 0.195, 5.101], [8.872, 6.061, 14.275], [0.95, 10.071, 5.188], [1.404, 9.144, 12.608], [6.982, 8.707, 7.543], [5.445, 3.518, 6.371], [3.158, 7.327, 13.349], [4.132, 2.511, 11.89], [2.313, 3.588, 6.005], [0.058, 5.784, 7.78], [3.341, 7.068, 9.119], [0.661, 5.312, 12.887], [0.138, 5.9, 6.166], [1.889, 1.726, 8.237], [4.225, 7.309, 12.172], [4.656, 7.613, 8.347], [1.827, 7.663, 8.786], [1.9, 8.269, 13.916], [8.006, 3.789, 9.498], [2.177, 0.62, 5.561], [10.296, 10.442, 8.843], [7.418, 4.602, 11.909], [1.922, 1.053, 11.834], [7.898, 1.959, 11.413], [8.821, 9.131, 5.484], [3.919, 3.954, 5.914], [5.776, 3.847, 7.961], [0.394, 7.495, 5.816], [2.238, 0.575, 7.17], [6.264, 9.827, 5.301], [6.507, 8.806, 11.249], [7.304, 8.705, 5.929], [2.804, 2.293, 11.098], [1.205, 6.116, 8.875], [0.728, 7.346, 14.474], [8.84, 0.116, 9.618], [6.123, 5.587, 9.874], [3.604, 7.278, 10.706], [0.63, 4.625, 11.458], [7.601, 5.665, 6.012], [6.919, 4.729, 8.765], [8.548, 0.483, 11.182], [5.229, 8.613, 12.258], [7.612, 5.646, 7.634], [2.788, 5.54, 8.804], [9.173, 5.46, 5.565], [9.913, 0.336, 12.054], [2.057, 3.175, 7.553], [10.387, 9.056, 5.972], [0.758, 9.845, 10.052], [5.102, 0.3, 5.958], [6.578, 5.892, 11.387], [5.566, 8.991, 8.307], [9.831, 3.637, 11.423], [0.915, 10.308, 11.602], [8.292, 3.494, 11.055], [7.103, 7.134, 5.474], [5.267, 6.05, 12.352], [1.957, 2.213, 5.139], [10.441, 5.85, 14.333], [1.336, 4.87, 5.655], [5.928, 9.326, 9.842], [7.278, 7.367, 11.307], [1.862, 3.634, 11.184], [0.528, 5.739, 10.286], [2.84, 1.75, 9.544], [7.468, 9.952, 11.842], [3.132, 5.539, 20.764], [1.309, 9.008, 17.619], [8.33, 7.032, 21.239], [1.364, 7.214, 23.367], [6.668, 6.792, 19.147], [8.355, 4.558, 20.523], [8.364, 5.848, 24.842], [10.114, 4.549, 24.471], [4.867, 1.964, 23.37], [4.867, 5.845, 24.839], [10.134, 5.541, 20.67], [1.331, 1.735, 21.277], [8.246, 8.181, 19.357], [3.288, 9.466, 17.008], [6.612, 9.797, 24.469], [6.617, 4.552, 24.469], [4.275, 0.575, 16.574], [10.025, 0.603, 20.797], [6.613, 8.325, 23.077], [5.076, 4.45, 20.568], [1.364, 1.963, 23.371], [1.424, 6.93, 21.227], [1.363, 8.654, 24.892], [8.362, 0.596, 24.846], [4.917, 8.173, 19.488], [1.352, 3.027, 19.644], [10.112, 9.799, 24.47], [3.115, 3.074, 23.085], [10.115, 3.075, 23.083], [8.361, 8.654, 24.889], [4.868, 3.405, 24.896], [0.08, 4.396, 19.032], [1.222, 9.738, 20.693], [3.282, 9.467, 19.131], [8.325, 1.629, 21.275], [4.861, 0.595, 24.841], [10.114, 8.324, 23.079], [3.114, 8.326, 23.079], [10.14, 7.175, 19.32], [8.364, 7.213, 23.364], [1.449, 8.155, 19.518], [2.988, 4.171, 19.181], [4.863, 7.213, 23.365], [3.116, 4.549, 24.472], [3.026, 1.664, 19.249], [1.365, 5.844, 24.84], [5.289, 3.292, 17.444], [6.758, 5.612, 20.814], [10.486, 1.399, 18.992], [4.642, 8.142, 17.333], [4.681, 2.899, 19.326], [2.548, 9.205, 15.047], [8.365, 3.406, 24.896], [8.592, 9.714, 20.591], [10.112, 5.796, 22.884], [6.297, 1.55, 19.15], [8.364, 1.962, 23.371], [4.856, 9.673, 21.015], [1.364, 3.402, 24.899], [3.107, 0.547, 22.885], [0.462, 4.842, 15.449], [3.114, 5.798, 22.885], [10.11, 0.546, 22.886], [3.147, 0.315, 20.758], [4.864, 8.653, 24.893], [6.612, 0.547, 22.885], [6.617, 0.35, 20.723], [8.816, 9.024, 17.654], [1.361, 0.594, 24.844], [6.616, 5.797, 22.882], [6.617, 3.076, 23.082], [3.113, 9.8, 24.47], [10.253, 10.496, 17.115], [0.678, 2.375, 14.264], [5.552, 3.867, 14.21], [1.389, 4.402, 21.169], [3.072, 6.913, 19.271], [4.484, 0.446, 13.65], [8.528, 4.648, 17.211], [7.46, 8.255, 15.159], [6.535, 9.369, 19.231], [4.811, 1.711, 21.212], [2.941, 5.588, 16.661], [6.265, 1.382, 16.978], [4.854, 6.938, 21.2]]}, "structure_after_r2SCAN": {"cell_angstrom": [10.5, 10.5, 30.0], "elements": "O O O O O O O O O O Si O O Si O Si O Si Si Si O O Si O Si Si O O O O O O O O O Si Si Si Si O O O O Si Si Si Si O O O O O O Si O Si Si Si O Si Si O O O Si O O O O O O O Hf O O Hf O O O Hf Hf O Hf O Hf Hf Hf Hf O Hf O O Hf O O O Hf Hf Hf O O O O O O O O O O O O Hf Hf O Hf Hf O O O Hf O O Hf O O O O O Hf O O O O O O Hf O O Hf O O O O Hf Pb Cs Cs O O Cs Cs Cs O O Cs Pb O", "tags": "0000001010011001100101110011100000010111111100110101001010111010101111111112112222111122112121221122222111122212112212111111212121221221221122221111111111111", "positions_angstrom": [[5.554, 1.892, 6.077], [6.562, 4.452, 5.569], [10.26, 9.547, 7.515], [0.335, 1.472, 8.633], [4.855, 10.169, 7.442], [3.696, 0.195, 5.101], [8.944, 6.014, 14.42], [0.95, 10.071, 5.188], [1.421, 9.127, 12.573], [6.982, 8.707, 7.543], [5.445, 3.518, 6.371], [3.174, 7.306, 13.341], [4.177, 2.458, 11.837], [2.313, 3.588, 6.005], [0.058, 5.784, 7.78], [3.353, 7.047, 9.127], [0.629, 5.29, 12.907], [0.138, 5.9, 6.166], [1.889, 1.726, 8.237], [4.253, 7.287, 12.18], [4.656, 7.613, 8.347], [1.836, 7.65, 8.812], [1.957, 8.314, 13.9], [8.017, 3.784, 9.464], [2.177, 0.62, 5.561], [10.296, 10.442, 8.843], [7.495, 4.628, 11.865], [1.916, 1.064, 11.831], [7.912, 1.96, 11.383], [8.821, 9.131, 5.484], [3.919, 3.954, 5.914], [5.776, 3.847, 7.961], [0.394, 7.495, 5.816], [2.238, 0.575, 7.17], [6.264, 9.827, 5.301], [6.507, 8.8, 11.237], [7.304, 8.705, 5.929], [2.823, 2.267, 11.097], [1.216, 6.101, 8.885], [0.789, 7.374, 14.469], [8.834, 0.111, 9.599], [6.108, 5.563, 9.872], [3.638, 7.223, 10.708], [0.661, 4.594, 11.486], [7.601, 5.665, 6.012], [6.919, 4.729, 8.765], [8.562, 0.48, 11.168], [5.234, 8.609, 12.247], [7.612, 5.646, 7.634], [2.797, 5.531, 8.768], [9.173, 5.46, 5.565], [9.91, 0.31, 12.044], [2.057, 3.175, 7.553], [10.387, 9.056, 5.972], [0.765, 9.855, 10.044], [5.102, 0.3, 5.958], [6.593, 5.883, 11.371], [5.566, 8.991, 8.307], [9.877, 3.602, 11.346], [0.921, 10.318, 11.608], [8.334, 3.485, 11.017], [7.103, 7.134, 5.474], [5.309, 6.036, 12.364], [1.957, 2.213, 5.139], [10.528, 5.85, 14.393], [1.336, 4.87, 5.655], [5.921, 9.339, 9.835], [7.28, 7.364, 11.25], [1.921, 3.638, 11.226], [0.574, 5.708, 10.3], [2.838, 1.742, 9.531], [7.469, 9.951, 11.816], [3.345, 6.129, 20.724], [1.431, 9.54, 17.553], [8.522, 7.627, 21.191], [1.561, 7.794, 23.32], [6.876, 7.387, 19.089], [8.572, 5.156, 20.446], [8.561, 6.428, 24.796], [10.311, 5.129, 24.425], [5.064, 2.545, 23.323], [5.064, 6.425, 24.792], [10.347, 6.15, 20.637], [1.526, 2.311, 21.227], [8.445, 8.767, 19.324], [3.386, 9.836, 16.887], [6.809, 10.378, 24.422], [6.814, 5.132, 24.423], [4.145, 1.033, 16.377], [10.216, 1.197, 20.76], [6.81, 8.905, 23.03], [5.316, 5.038, 20.488], [1.56, 2.543, 23.324], [1.632, 7.514, 21.174], [1.56, 9.234, 24.845], [8.559, 1.176, 24.8], [5.11, 8.752, 19.424], [1.579, 3.624, 19.628], [10.309, 10.379, 24.423], [3.312, 3.655, 23.039], [10.312, 3.655, 23.037], [8.558, 9.235, 24.842], [5.065, 3.985, 24.85], [0.371, 5.052, 18.996], [1.407, 10.329, 20.621], [3.459, 10.026, 19.03], [8.517, 2.218, 21.215], [5.058, 1.176, 24.795], [10.311, 8.905, 23.033], [3.311, 8.906, 23.033], [10.328, 7.789, 19.294], [8.561, 7.793, 23.318], [1.637, 8.73, 19.477], [3.215, 4.742, 19.164], [5.06, 7.794, 23.318], [3.312, 5.129, 24.425], [3.228, 2.234, 19.206], [1.562, 6.424, 24.794], [5.376, 3.684, 17.352], [6.97, 6.207, 20.767], [10.664, 2.029, 18.942], [4.874, 8.67, 17.265], [4.882, 3.454, 19.308], [2.67, 9.27, 14.978], [8.562, 3.986, 24.85], [8.79, 10.307, 20.539], [10.308, 6.376, 22.838], [6.512, 2.116, 19.097], [8.561, 2.542, 23.325], [5.035, 10.249, 20.944], [1.561, 3.983, 24.853], [3.304, 1.127, 22.839], [0.641, 4.903, 15.509], [3.311, 6.378, 22.839], [10.307, 1.127, 22.84], [3.331, 0.877, 20.704], [5.061, 9.233, 24.846], [6.808, 1.127, 22.839], [6.821, 0.926, 20.688], [8.99, 9.623, 17.606], [1.558, 1.175, 24.797], [6.813, 6.377, 22.835], [6.814, 3.656, 23.036], [3.31, 10.38, 24.423], [10.417, 11.083, 17.072], [2.085, 2.748, 14.623], [6.371, 4.475, 14.651], [1.601, 4.981, 21.153], [3.256, 7.48, 19.206], [5.105, 0.664, 13.564], [8.822, 4.378, 17.477], [7.619, 8.318, 15.497], [6.723, 9.965, 19.172], [5.008, 2.289, 21.152], [3.05, 6.05, 16.638], [6.212, 1.654, 16.978], [5.048, 7.519, 21.137]]}, "run_times": ["melt and quench of 2 cells with the learned potential PET-MAD, 64 runs (157 atoms): 2,016 to 4,639 s each on 4 vCPUs (AMD EPYC, Intel Xeon).", "r²SCAN relaxation, 127 runs (157 atoms): 111 to 1,214 s each on 16 vCPUs (AMD EPYC, Intel Xeon).", "HSE06 single point, 4 runs (157 atoms): 427 to 659 s each on 16 vCPUs (AMD EPYC)."]}